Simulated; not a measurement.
{"material": "amorphous SiO₂/largely crystalline HfO₂ with an oxide layer of 75% Nd and 25% Sm", "family": "dipole layers between amorphous silica and largely crystalline hafnia", "design": {"dopant": "Sm", "codopant": "Nd", "share": 75}, "added_cations_1e14_per_cm2": {"Nd": 5.44, "Sm": 1.81}, "method": "Learned potentials made this structure. NEP89 quenched the two films, and PET-MAD relaxed them, and then, with every mass set to 25 u, melted the middle of the stack at 5000 K, held it at 3200 K for 4.5 ps, cooled it to 1400 K in 9 ps and then to 100 K, and relaxed it. r²SCAN in our DFT code at 500 eV (PAW, Γ point, dipole correction) then relaxed it for up to 12 steps, towards 0.12 eV/Å. Atoms tagged 0 stayed where the potentials put them, and those tagged 2 moved as one body. The undoped stacks' and crystalline oxides' values were calculated beforehand in our DFT code, with the same PAW files. A threshold shift is the vacuum step of a blank, which is the same stack with a layer of HfO₂, less this stack's. The learned potential is poor for open 4f shells, so it melted La in place of Nd, and only the DFT relaxation tells the two apart. There Nd is trivalent, with its 4f electrons held in the core, so their levels are left out of the gap. The learned potential is poor for open 4f shells, so it melted Y in place of Sm, and only the DFT relaxation tells the two apart. There Sm is trivalent, with its 4f electrons held in the core, so their levels are left out of the gap.", "check_against_measurements": "This method missed its check: for six elements, differences between mean shifts were 0.32 V off, where 0.25 was allowed and predicting no change gives 0.44. That supports a large change's direction, and not its size. The other quantities are unchecked. No measured shift was compared for Nd. No measured shift was compared for Sm.", "limits": "There is no silicon channel, gate metal or fixed charge, and the layer was put at the interface by hand. The potentials have no explicit long-range electrostatics. PET-MAD's energies favour large dipoles more than r²SCAN's do, so it probably exaggerates differences between layers. The slab's free faces can set its gap. The melt's height is fixed by an assumed volume for each oxide, which the added thickness mostly repeats.", "note": "This is one small glass. Its step scatters from glass to glass by 0.6 to 1.2 V, depending on the layer, so only the mean of many is a prediction. A state's shares are as our DFT code divides it among the atoms, and another division would give other shares.", "caution": "Some of these results are doubtful; see the notes after them.", "zero_of_the_shifts": "The blank only adds HfO₂ to HfO₂, which should shift nothing, yet its vacuum step lies 0.26 ± 0.05 V from that of the stack with no layer, for an unknown cause. So the zero of these shifts is unsure by about that much, and those from the blank were mostly more negative than the measured ones.", "threshold_shift_of_all_cells_V": {"mean": -0.48, "standard_error": 0.07, "cells": 128, "mean_from_the_stack_with_no_layer": -0.215}, "r2SCAN": {"vacuum_step_hafnia_less_silica_eV": 0.798, "slab_gap_eV": 2.938, "highest_filled_state_shares": {"O": 0.95, "Si": 0.0, "Hf": 0.03, "Sm": 0.0, "Nd": 0.02}, "lowest_empty_state_shares": {"O": 0.55, "Si": 0.11, "Hf": 0.0, "Sm": 0.01, "Nd": 0.32}, "threshold_shift_V": -2.323, "largest_force_left_eV_per_angstrom": 1.47, "dopants": {"Nd": {"effective_coordination_number": 4.96, "oxygen_bond_angstrom": 2.364, "share_of_its_oxygens_on_Si": 0.4, "share_of_its_oxygens_on_Hf": 0.5}, "Sm": {"effective_coordination_number": 4.76, "oxygen_bond_angstrom": 2.274, "share_of_its_oxygens_on_Si": 0.4, "share_of_its_oxygens_on_Hf": 0.6}}, "Si_O_Si_bridges": 43, "oxygens_on_one_Si": 10, "O_O_bonds": 0}, "structure_from_the_learned_potentials": {"cell_angstrom": [10.5, 10.5, 29.0], "elements": "O Si Si O O O Si O O O O Si O Si Si O Si Si O O O Si Si O O O O O O O O O Si O O O Si Si O O O Si O O O O Si O Si O Si O O O O Si O O Si Si O O Si Si O O Si O Si O O O Hf O O Hf O O Hf O O O Hf Hf Hf O O Hf O O Hf O O Hf O O O Hf O O O O O O Hf Hf O O O O O O O O O O O Hf Hf O O O O O O Hf Hf O O Hf O O Hf Hf Hf O O O O Hf O Hf Hf Hf O Sm O O O Nd Nd O O Nd Sm Nd O O O Nd Nd O O O", "tags": "11011110011110101111101110110111100101000000001100000110011111001001000012212211222112212211122211111112211121121222122111212212221122222111122111111111111111111111", "positions_angstrom": [[1.681, 2.624, 9.304], [1.759, 8.266, 9.192], [0.545, 3.571, 8.61], [1.866, 0.861, 14.401], [7.715, 5.376, 13.59], [7.676, 10.478, 12.442], [5.489, 2.858, 10.784], [4.433, 6.752, 5.023], [5.133, 9.379, 5.519], [7.193, 9.868, 9.482], [4.881, 5.616, 9.277], [9.152, 4.783, 13.956], [9.068, 8.424, 11.615], [8.955, 9.348, 6.66], [0.935, 10.15, 13.817], [5.259, 4.156, 5.079], [1.798, 1.826, 15.766], [9.693, 7.258, 10.667], [7.624, 0.869, 15.916], [5.324, 1.447, 9.988], [10.227, 4.209, 9.848], [8.358, 6.497, 7.913], [2.772, 10.143, 11.439], [5.886, 2.634, 12.297], [3.913, 3.442, 10.749], [4.256, 7.725, 7.46], [8.702, 6.633, 9.515], [6.084, 3.266, 15.158], [6.817, 6.023, 7.837], [2.509, 1.284, 11.431], [1.985, 8.749, 18.352], [9.462, 6.21, 18.271], [6.268, 0.656, 8.982], [9.848, 2.943, 7.636], [9.446, 10.3, 7.874], [1.886, 9.454, 12.639], [4.066, 5.213, 5.457], [2.415, 2.747, 10.755], [5.896, 3.523, 7.489], [5.955, 1.586, 5.564], [10.474, 4.151, 5.346], [6.244, 3.152, 5.943], [1.408, 8.662, 7.696], [2.59, 8.597, 5.456], [10.284, 9.016, 5.734], [8.441, 7.936, 7.233], [0.05, 4.489, 11.427], [9.48, 0.316, 10.452], [6.064, 0.06, 6.177], [7.864, 3.404, 5.757], [1.165, 8.214, 6.163], [2.559, 4.74, 5.009], [1.379, 4.453, 7.512], [7.641, 1.551, 8.703], [0.257, 9.344, 14.996], [1.242, 4.994, 5.961], [0.971, 6.608, 5.992], [2.659, 6.852, 9.243], [9.11, 10.061, 11.87], [8.573, 0.266, 9.135], [4.296, 9.784, 11.626], [6.462, 3.91, 9.943], [9.262, 3.897, 6.421], [3.867, 6.323, 8.25], [2.378, 9.509, 9.984], [5.434, 0.229, 7.677], [4.122, 8.143, 5.862], [0.359, 7.96, 9.855], [6.134, 4.733, 8.55], [9.126, 5.378, 7.063], [7.634, 10.082, 6.02], [3.843, 5.244, 7.056], [3.755, 2.306, 18.486], [5.607, 7.645, 22.174], [5.606, 10.368, 21.98], [0.345, 2.167, 18.729], [9.107, 7.644, 22.172], [7.359, 5.158, 23.935], [0.425, 7.571, 18.876], [5.36, 0.098, 14.546], [9.109, 10.368, 21.981], [0.356, 2.717, 23.985], [9.107, 3.865, 23.562], [9.105, 4.838, 19.805], [5.832, 10.051, 16.417], [3.856, 5.159, 23.936], [9.105, 2.394, 22.172], [3.742, 7.594, 18.494], [3.856, 7.967, 23.987], [7.356, 2.717, 23.991], [8.983, 10.105, 19.866], [0.31, 9.007, 20.27], [5.541, 6.563, 18.434], [9.108, 9.114, 23.564], [0.357, 7.966, 23.987], [0.358, 10.409, 23.938], [7.33, 3.86, 19.611], [2.109, 4.846, 19.851], [2.071, 1.006, 18.573], [2.008, 6.214, 18.212], [7.527, 6.335, 20.163], [7.129, 9.046, 19.369], [9.525, 3.625, 18.025], [0.356, 5.159, 23.936], [2.107, 3.864, 23.562], [7.575, 7.238, 18.123], [0.354, 3.709, 20.164], [3.32, 1.717, 16.402], [7.357, 10.407, 23.938], [7.364, 0.91, 20.4], [5.206, 3.709, 18.006], [9.108, 5.118, 21.978], [3.816, 3.743, 20.043], [2.108, 10.367, 21.981], [5.607, 5.119, 21.979], [5.607, 2.394, 22.175], [7.385, 5.676, 16.84], [5.607, 3.865, 23.562], [7.356, 6.53, 22.462], [10.326, 5.728, 14.472], [5.474, 0.821, 18.039], [0.426, 6.249, 20.386], [2.107, 2.393, 22.173], [4.54, 8.636, 16.947], [3.857, 2.718, 23.988], [3.856, 1.278, 22.464], [5.56, 4.932, 19.705], [7.357, 7.966, 23.989], [2.106, 5.118, 21.979], [2.107, 9.114, 23.563], [0.288, 0.978, 20.383], [4.025, 9.047, 19.854], [0.356, 6.529, 22.461], [5.608, 9.115, 23.564], [0.355, 1.278, 22.462], [2.106, 7.645, 22.171], [3.857, 10.408, 23.939], [3.94, 1.086, 20.281], [1.995, 3.494, 18.189], [2.125, 10.097, 19.909], [9.356, 8.71, 18.183], [7.356, 1.279, 22.464], [3.856, 6.53, 22.461], [5.683, 10.362, 19.884], [9.184, 0.889, 18.36], [9.349, 10.14, 16.496], [9.022, 3.573, 15.072], [7.294, 8.669, 16.495], [5.38, 7.269, 13.077], [3.971, 6.053, 12.001], [7.347, 2.97, 17.338], [3.742, 6.289, 20.265], [1.585, 3.898, 11.608], [0.449, 4.729, 16.409], [5.859, 9.346, 12.901], [4.14, 2.62, 14.233], [0.436, 1.533, 16.574], [1.846, 3.329, 15.141], [9.583, 3.871, 12.546], [6.057, 5.778, 15.055], [7.658, 2.068, 13.891], [10.174, 0.222, 12.899], [4.108, 4.879, 13.696], [10.418, 6.105, 11.55]]}, "structure_after_r2SCAN": {"cell_angstrom": [10.5, 10.5, 29.0], "elements": "O Si Si O O O Si O O O O Si O Si Si O Si Si O O O Si Si O O O O O O O O O Si O O O Si Si O O O Si O O O O Si O Si O Si O O O O Si O O Si Si O O Si Si O O Si O Si O O O Hf O O Hf O O Hf O O O Hf Hf Hf O O Hf O O Hf O O Hf O O O Hf O O O O O O Hf Hf O O O O O O O O O O O Hf Hf O O O O O O Hf Hf O O Hf O O Hf Hf Hf O O O O Hf O Hf Hf Hf O Sm O O O Nd Nd O O Nd Sm Nd O O O Nd Nd O O O", "tags": "11011110011110101111101110110111100101000000001100000110011111001001000012212211222112212211122211111112211121121222122111212212221122222111122111111111111111111111", "positions_angstrom": [[1.726, 2.683, 9.316], [1.854, 8.28, 9.172], [0.545, 3.571, 8.61], [2.26, 0.469, 14.214], [8.132, 5.71, 13.749], [7.958, 10.447, 12.545], [5.518, 2.932, 10.806], [4.433, 6.752, 5.023], [5.133, 9.379, 5.519], [7.171, 9.933, 9.542], [4.874, 5.579, 9.23], [9.438, 4.81, 13.962], [9.07, 8.37, 11.562], [8.955, 9.348, 6.66], [1.302, 9.809, 13.604], [5.259, 4.156, 5.079], [2.138, 1.442, 15.556], [9.818, 7.263, 10.631], [7.903, 0.7, 15.661], [5.298, 1.601, 9.885], [10.209, 4.188, 9.834], [8.358, 6.497, 7.913], [3.033, 10.133, 11.268], [6.048, 2.595, 12.259], [3.926, 3.456, 10.936], [4.256, 7.725, 7.46], [8.852, 6.658, 9.462], [6.41, 3.206, 14.992], [6.817, 6.023, 7.837], [2.532, 1.214, 11.341], [2.312, 8.371, 18.099], [9.837, 5.798, 18.013], [6.248, 0.71, 8.984], [9.848, 2.943, 7.636], [9.446, 10.3, 7.874], [2.254, 9.173, 12.387], [4.066, 5.213, 5.457], [2.457, 2.732, 10.781], [5.896, 3.523, 7.489], [5.955, 1.586, 5.564], [10.474, 4.151, 5.346], [6.244, 3.152, 5.943], [1.408, 8.662, 7.696], [2.59, 8.597, 5.456], [10.284, 9.016, 5.734], [8.441, 7.936, 7.233], [0.051, 4.458, 11.399], [9.519, 0.314, 10.424], [6.064, 0.06, 6.177], [7.864, 3.404, 5.757], [1.165, 8.214, 6.163], [2.559, 4.74, 5.009], [1.379, 4.453, 7.512], [7.647, 1.56, 8.667], [0.655, 8.867, 14.692], [1.242, 4.994, 5.961], [0.971, 6.608, 5.992], [2.608, 6.806, 9.177], [9.304, 9.993, 11.837], [8.572, 0.286, 9.136], [4.588, 10.026, 11.451], [6.508, 3.941, 9.942], [9.262, 3.897, 6.421], [3.867, 6.323, 8.25], [2.679, 9.489, 9.81], [5.434, 0.229, 7.677], [4.122, 8.143, 5.862], [0.5, 8.121, 9.995], [6.134, 4.733, 8.55], [9.126, 5.378, 7.063], [7.634, 10.082, 6.02], [3.843, 5.244, 7.056], [4.098, 1.915, 18.296], [5.958, 7.237, 21.934], [5.957, 9.96, 21.741], [0.677, 1.747, 18.503], [9.458, 7.237, 21.933], [7.71, 4.751, 23.696], [0.758, 7.189, 18.631], [5.581, -0.121, 14.369], [9.46, 9.96, 21.742], [0.707, 2.31, 23.746], [9.458, 3.458, 23.323], [9.472, 4.438, 19.579], [6.07, 9.708, 16.193], [4.207, 4.751, 23.696], [9.456, 1.986, 21.933], [4.061, 7.209, 18.227], [4.207, 7.559, 23.748], [7.707, 2.309, 23.751], [9.318, 9.711, 19.634], [0.651, 8.598, 20.029], [5.861, 6.209, 18.207], [9.459, 8.707, 23.324], [0.708, 7.559, 23.747], [0.709, 10.002, 23.698], [7.67, 3.51, 19.379], [2.44, 4.456, 19.623], [2.425, 0.622, 18.343], [2.324, 5.812, 17.924], [7.916, 5.979, 19.908], [7.454, 8.648, 19.152], [9.886, 3.236, 17.799], [0.707, 4.752, 23.696], [2.458, 3.457, 23.322], [7.938, 6.859, 17.98], [0.703, 3.293, 19.939], [3.667, 1.39, 16.186], [7.708, 10.0, 23.698], [7.715, 0.508, 20.154], [5.531, 3.332, 17.8], [9.46, 4.711, 21.738], [4.143, 3.343, 19.831], [2.459, 9.96, 21.741], [5.958, 4.711, 21.74], [5.958, 1.986, 21.935], [7.681, 5.269, 16.732], [5.958, 3.458, 23.323], [7.707, 6.122, 22.222], [10.898, 5.432, 14.261], [5.755, 0.418, 17.818], [0.778, 5.846, 20.132], [2.458, 1.985, 21.933], [4.825, 8.187, 16.594], [4.208, 2.31, 23.749], [4.208, 0.871, 22.224], [5.869, 4.545, 19.47], [7.708, 7.559, 23.75], [2.457, 4.711, 21.74], [2.458, 8.707, 23.324], [0.639, 0.561, 20.14], [4.373, 8.657, 19.56], [0.707, 6.121, 22.222], [5.959, 8.707, 23.324], [0.706, 0.871, 22.223], [2.457, 7.237, 21.931], [4.208, 10.001, 23.699], [4.283, 0.684, 20.053], [2.321, 3.116, 17.947], [2.466, 9.7, 19.674], [9.653, 8.298, 17.954], [7.707, 0.871, 22.224], [4.207, 6.122, 22.222], [6.032, 9.971, 19.665], [9.535, 0.481, 18.126], [9.593, 9.76, 16.184], [9.253, 3.54, 14.992], [7.556, 8.357, 16.235], [5.013, 7.182, 13.192], [3.058, 6.135, 12.996], [7.695, 2.791, 17.067], [4.058, 5.891, 19.993], [1.565, 3.842, 11.645], [0.843, 4.317, 16.305], [6.062, 9.1, 12.678], [4.45, 2.475, 14.21], [0.778, 1.143, 16.345], [2.118, 2.936, 14.917], [9.518, 3.874, 12.471], [6.284, 5.672, 15.038], [7.911, 2.023, 13.76], [10.55, -0.029, 12.729], [4.135, 4.774, 14.24], [10.559, 6.091, 11.484]]}, "notes_on_the_results": {"known_limit": "Where our DFT code holds a lanthanide's 4f shell in the core, it uses pslibrary's PAW files with an added f projector. That projector was set by agreement with VASP, so a repeat in VASP isn't wholly independent. "}, "run_times": ["melt and quench of 2 cells with the learned potential PET-MAD, 64 runs (164 atoms): 2,916 to 4,838 s each on 4 vCPUs (AMD EPYC, Intel Xeon).", "r²SCAN relaxation in our DFT code, 128 runs (164 atoms): 154 to 1,115 s each on 16 vCPUs (AMD EPYC, Intel Xeon).", "HSE06 single point in our DFT code, 4 runs (164 atoms): 474 to 1,267 s each on 16 vCPUs (AMD EPYC, Intel Xeon)."]}